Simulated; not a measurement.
{"formula": "KSrCdBr5", "space_group": "C2/c", "property": "relaxed structure and formation energy", "method": {"name": "r²SCAN+rVV10", "program": "dft"}, "notes": ["A learned potential took the relaxation's first steps, and DFT finished it. No distortion of lower symmetry was looked for, except any that an order of spins or orbitals brings, so the crystal may be unstable against one.", "The hull is built from a list of measured and predicted phases of these elements, in the same method. Most of those were relaxed by a learned potential and then loosely by DFT, which in a few left the potential's cell as it was.", "A label such as Br1 counts that element's sites, in the structure's order.", "The formation energy is relative to bcc K, fcc Sr (ferromagnetic in r²SCAN+rVV10, unlike the real metal; the moments lower that metal by about 8 meV per Sr atom), hcp Cd and solid Br₂.", "Our list of phases has no other structure of this formula, so none was compared.", "The gap of a halide in r²SCAN+rVV10 is typically 25 to 35% too narrow, by our tests."], "structure": {"cell": {"a": 9.532, "b": 12.845, "c": 10.424, "beta": 112.5}, "sites": [["K", "4e", 0, 0.3546, 0.25], ["Sr", "4a", 0, 0, 0], ["Cd", "4e", 0, 0.6803, 0.25], ["Br", "4e", 0, 0.1048, 0.25], ["Br", "8f", 0.1399, 0.2082, 0.6283], ["Br", "8f", 0.1709, 0.4398, 0.9534]], "relaxed_in": "r²SCAN+rVV10", "before_relaxation": {"source": "a calculated one from the Alexandria database", "space_group": "C2/c", "cell": {"a": 9.865, "b": 13.091, "c": 10.872, "beta": 113.7}, "sites": [["K", "4e", 0, 0.3459, 0.25], ["Sr", "4a", 0, 0, 0], ["Cd", "4e", 0, 0.6806, 0.25], ["Br", "4e", 0, 0.0962, 0.25], ["Br", "8f", 0.1317, 0.2088, 0.6276], ["Br", "8f", 0.1725, 0.4451, 0.9404]]}}, "values": {"formation_energy_eV_per_atom": -1.734, "energy_above_hull_meV_per_atom": 81, "cohesive_energy_eV_per_atom": 3.18, "band_gap_eV": 3.86, "gap_is_direct": true, "least_direct_gap_eV": 3.86, "density_g_per_cm3": 3.6, "volume_Å3_per_atom": 36.85, "magnetic_order": "none", "dimensions_of_bonding": 3, "is_polar": false, "nearest_neighbours_Å": {"Cd–Br": 2.59, "Sr–Br": 2.93, "K–Br": 3.21}, "neighbours": {"K": "9 Br (5 at 3.21 to 3.39 and 4 at 4.10 to 4.16 Å)", "Sr": "6 Br (2 at 2.93, 2 at 3.06 and 2 at 3.08 Å) [SrBr₆ octahedron, angles 81 to 99°]", "Cd": "4 Br (2 at 2.59 and 2 at 2.62 Å) [CdBr₄ tetrahedron, angles 102 to 116°]", "Br1": "2 Sr at 2.93 Å and 1 K at 3.21 Å", "Br2": "1 Cd at 2.59 Å, 1 Sr at 3.06 Å and 2 K at 3.27 and 4.10 Å", "Br3": "1 Cd at 2.62 Å, 1 Sr at 3.08 Å and 1 K at 3.39 Å"}, "lowest_mixture_of_other_formulas": [{"formula": "KSr2Br5", "space_group": "P2_1/c", "share_of_atoms": 0.5, "formation_energy_eV_per_atom": -2.334, "structure_is_from": "the Materials Project"}, {"formula": "KCdBr3", "space_group": "Pnma", "share_of_atoms": 0.312, "formation_energy_eV_per_atom": -1.446, "structure_is_by_analogy": true}, {"formula": "CdBr2", "space_group": "P6_3mc", "share_of_atoms": 0.188, "formation_energy_eV_per_atom": -1.048, "structure_is_from": "the Materials Project"}], "energy_above_that_mixture_meV_per_atom": 81}, "notes_on_the_results": {"notes": ["Through its 6 Br, Sr shares corners with 2 Sr (Sr–Br–Sr 125°) and 4 Cd. Through its 4 Br, Cd shares corners with 4 Sr. That count leaves out K.", "No moments survive from a start with parallel spins.", "The band gap is direct, at Γ."], "on_the_method": {"known_error": "On compounds with a large volume per atom in our tests, it missed measured formation enthalpies by 0.06 eV per atom and volumes by 1.7% on average. Its competing phases and elements may have used any of our builds. Put on one zero, their energies agreed within 0.13 meV per atom in nine of ten, but about one magnetic run in fifty ended in another state."}}, "run_times": {"relaxation_and_ground_state": ["The learned potential PET-MAD, first guess at the structure, which DFT may not use (16 atoms): 14 s on 4 vCPUs (AMD EPYC).", "r²SCAN+rVV10 single point (16 atoms, 18 k-points, spin-polarised): 5 s on 16 vCPUs (AMD EPYC).", "r²SCAN+rVV10 relaxation, 2 runs (16 atoms): 7 s (18 k-points, 6 steps) and 18 s (84 k-points, 2 steps) on 16 vCPUs.", "r²SCAN+rVV10 single point with band energies (16 atoms, 18 k-points, bands at 54 k-points): 19 s on 16 vCPUs (Intel Xeon).", "r²SCAN+rVV10 single point with band energies (16 atoms, 18 k-points, bands at 5 k-points): 23 s on 4 vCPUs (Intel Xeon).", "Together these used 16 vCPU-minutes."]}}